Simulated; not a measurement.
{"formula": "KTl2VCl5", "space_group": "Immm", "property": "relaxed structure and formation energy", "method": {"name": "r²SCAN+U+rVV10 (U = 1 eV on V)", "program": "our DFT code", "known_error": "On oxides and halides with a U in our tests, it missed measured formation enthalpies by 0.03 eV per atom and volumes by 2% on average. Its competing phases and elements may have used any of our builds. Put on one zero, their energies agreed within 0.13 meV per atom in nine of ten, but about one magnetic run in fifty ended in another state."}, "notes": ["A learned potential took the relaxation's first steps, and DFT finished it. No distortion of lower symmetry was looked for, except any that an order of spins or orbitals brings, so the crystal may be unstable against one.", "The values with spin–orbit coupling rest on a further run, with no atom moved and the spins started along c. All the others leave it out. In our tests on six compounds, our DFT code and VASP differed by 0.01 eV per atom on average in the coupling's effect on the formation energy.", "The hull is built from a list of measured and predicted phases of these elements, in the same method. Most of those were relaxed by a learned potential and then loosely by DFT, which in a few left the potential's cell as it was.", "The energies of the metals with a U, and of O₂, F₂ and Cl₂, each have a shift that is fitted to measured formation enthalpies.", "A label such as Cl1 counts that element's sites, in the structure's order.", "The formation energy is relative to bcc K, hcp Tl, V's fitted energy and Cl₂'s fitted energy.", "Our list of phases has no other structure of this formula, so none was compared.", "Its gap is called direct or indirect in the zone of the magnetic cell, which is twice as large as the crystal's primitive cell and folds its bands.", "In our tests on five chlorides and bromides, the gap in r²SCAN with a U was up to 1.5 eV too narrow.", "With spin–orbit coupling a gap in r²SCAN+U+rVV10 is usually too narrow, so it needn't be nearer the real one than the gap without.", "r²SCAN+U+rVV10 can choose the wrong magnetic order, or give one to a crystal that really has none."], "values": {"formation_energy_eV_per_atom": -1.522, "energy_above_hull_meV_per_atom": 46, "band_gap_eV": 2.61, "gap_is_direct": false, "least_direct_gap_eV": 2.64, "density_g_per_cm3": 4.36, "volume_Å3_per_atom": 28.59, "magnetic_order": "antiferromagnetic", "kind_of_order_is_decided_in_this_method": true, "net_moment_μB_per_formula_unit": 0.0, "formation_energy_with_spin_orbit_eV_per_atom": -1.482, "band_gap_with_spin_orbit_eV": 2.38, "dimensions_of_bonding": 3, "is_polar": false, "nearest_neighbours_Å": {"V–Cl": 2.41, "Tl–Cl": 3.1, "K–Cl": 3.48}, "neighbours": {"K": "10 Cl (8 at 3.48 and 2 at 3.55 Å)", "Tl": "7 Cl (1 at 3.10, 2 at 3.20 and 4 at 3.27 Å)", "V": "6 Cl (2 at 2.41 and 4 at 2.50 Å) [VCl₆ octahedron]", "Cl1": "2 V at 2.41 Å (180° apart), 2 Tl at 3.10 Å and 2 K at 3.55 Å", "Cl2": "1 V at 2.50 Å, 3 Tl (1 at 3.20 and 2 at 3.27 Å) and 2 K at 3.48 Å"}, "shortest_distances_of_other_pairs_Å": {"Tl–V": 3.93}, "lowest_mixture_of_other_formulas": [{"formula": "KVCl3", "space_group": "Pnma", "share_of_atoms": 0.556, "formation_energy_eV_per_atom": -1.897, "structure_is_by_analogy": true}, {"formula": "TlCl", "space_group": "Pm-3m", "share_of_atoms": 0.444, "formation_energy_eV_per_atom": -1.158, "structure_is_from": "the Materials Project"}], "energy_above_that_mixture_meV_per_atom": 46}, "structure": {"cell": {"a": 4.811, "b": 7.093, "c": 15.078}, "sites": [["K", "2a", 0, 0, 0], ["Tl", "4j", 0.5, 0, 0.2941], ["V", "2c", 0.5, 0.5, 0], ["Cl", "2d", 0.5, 0, 0.5], ["Cl", "8l", 0, 0.2486, 0.3824]], "relaxed_in": "r²SCAN+U+rVV10 (U = 1 eV on V)", "before_relaxation": {"source": "a calculated one from the Alexandria database", "space_group": "Immm", "cell": {"a": 4.883, "b": 7.249, "c": 15.282}, "sites": [["K", "2a", 0, 0, 0], ["Tl", "4j", 0.5, 0, 0.2954], ["V", "2c", 0.5, 0.5, 0], ["Cl", "2d", 0.5, 0, 0.5], ["Cl", "8l", 0, 0.2428, 0.3841]]}}, "notes_on_the_results": {"notes": ["Through its 7 Cl, Tl shares faces with 2 V, edges with 6 Tl, and corners with 1 Tl and 2 V. Through its 6 Cl, V shares faces with 4 Tl, and corners with 4 Tl and 2 V (V–Cl–V 180°). That count leaves out K.", "Occupations of the d shells' natural orbitals, out of 1 for each spin, with U = 1 eV on V: V, majority 0.99, 0.98 × 2, 0.17, 0.16 and minority 0.13 × 2, 0.04 × 3."]}, "run_times": {"relaxation_and_ground_state": ["The learned potential PET-OMat, first guess at the structure, which DFT may not use (9 atoms): 10 s on 4 vCPUs (AMD EPYC).", "Our DFT code, r²SCAN+U+rVV10 single point, 7 runs (spin-polarised): from 9 s (9 atoms, 24 k-points, light settings) to 25 s (18 atoms, 12 k-points, light settings) on 4 vCPUs (Intel Xeon), summing to 1.7 min.", "Our DFT code, r²SCAN+U+rVV10 single point, 2 runs (18 atoms, spin-polarised, light settings): 9 s (18 k-points) and 11 s (24 k-points) on 16 vCPUs (Intel Xeon).", "Our DFT code, r²SCAN+U+rVV10 relaxation, 5 runs (spin-polarised): from 10 s (9 atoms, 48 k-points, 6 steps) to 31 s (18 atoms, 120 k-points, 2 steps) on 16 vCPUs, summing to 1.8 min.", "Our DFT code, r²SCAN+U+rVV10 single point (9 atoms, 24 k-points, light settings): 25 s on 4 vCPUs (Intel Xeon).", "Our DFT code, r²SCAN+U+rVV10 single point with band energies, 3 runs (18 atoms, spin-polarised): from 36 s (15 k-points, bands at 14 k-points) to 68 s (120 k-points, bands at 59 k-points) on 16 vCPUs (Intel Xeon), summing to 2.5 min.", "Our DFT code, r²SCAN+U+rVV10+SOC single point with band energies, 2 runs (18 atoms, 15 k-points): 36 s (bands at 14 k-points) and 61 s (with a search for the band edges over many further k-points) on 16 vCPUs (Intel Xeon).", "Together these used 1.8 vCPU-hours."]}}